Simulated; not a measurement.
{"formula": "Hf3Zr2Ga3", "space_group": "P6_3/mcm", "property": "magnetic ground state among collinear orders", "method": {"name": "r²SCAN", "program": "dft", "known_error": "On metals with no moment on V to Ni or in an f shell in our tests, it told rightly whether a magnet has a net moment or is an antiferromagnet in 4 of 7, gave moments to 7 of 18 that have no magnetic order, and made weak magnets' moments several times too large. Its competing phases and elements may have used any of our builds. Put on one zero, their energies agreed within 0.13 meV per atom in nine of ten, but about one magnetic run in fifty ended in another state."}, "notes": ["The moments are spins alone, and a site's is that within a sphere whose radius is about 0.4 of its atom's shortest bond.", "The values with spin–orbit coupling rest on a further run, with no atom moved and the spins started along c. All the others leave it out."], "caution": "Some of these results are doubtful; see the notes after them.", "values": {"magnetic_order": "ferromagnetic", "kind_of_order_is_decided_in_this_method": true, "net_moment_μB_per_formula_unit": 1.11, "magnetisation_T": 0.082, "site_moments_μB": {"Hf": 0.07, "Zr": 0.22}, "spin_polarisation_at_fermi_level_percent": -3, "with_spin_orbit": {"sizes_of_spin_moments_μB": {"Zr": 0.22}, "net_spin_moment_μB_per_formula_unit": 1.0}, "without_it_on_the_same_k_points": {"sizes_of_spin_moments_μB": {"Zr": 0.22}, "net_spin_moment_μB_per_formula_unit": 1.01}, "list_of_orders": [{"order": "parallel spins", "energy_meV_per_magnetic_atom": -8.7}, {"order": "no moments", "energy_meV_per_magnetic_atom": 0}]}, "structure": {"cell": {"a": 8.013, "c": 5.712}, "sites": [["Hf", "6g", 0.2413, 0, 0.25], ["Zr", "4d", "1/3", "2/3", 0], ["Ga", "6g", 0.6086, 0, 0.25]], "relaxed_in": "r²SCAN", "starting_structure": "a calculated one, made by putting other elements into a structure from the Materials Project or the Crystallography Open Database and relaxing it with the learned potential PET-OMat"}, "ground_state": {"method": "r²SCAN", "program": "dft", "energy_above_hull_meV_per_atom": 20}, "notes_on_the_results": {"notes": ["By their coarse meshes of k-points, the list's energies can be several meV off.", "The polarisation is averaged over about 0.1 eV, and is negative since it favours the minority spin.", "DFT often gives a metal weak moments that the real one lacks, so this one's may not be real.", "This is the lowest state found from 15 collinear starts. The list's distances and energies, per Zr, are from rougher runs with fewer k-points, on the structure relaxed from parallel spins. With the two compared states relaxed and with the full k-points, the best other state lies 6.3 meV per Zr higher."]}}